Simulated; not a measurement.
{"material": "amorphous Al₈₀Li₂₀ oxide", "nominal_atomic_percent": {"Al": 34.78, "Li": 8.7, "O": 56.52}, "how_its_cells_were_made": "The learned potential PET-MAD-S 1.6 cooled 6 melts of about 100 atoms (starting temperature 3500 to 3800 K) at 95 to 100 K/ps, with its pressure corrected to DFT's, to 45% of their starting temperature, and then to 300 K in a few ps. VASP, in r²SCAN+rVV10 without spin, then relaxed each glass's atoms and volume at 0 K. Springs kept the hot anions from pairing. So fast a quench leaves more disorder than a real glass has, and the composition may really crystallise or unmix.", "cells": 6, "density": {"method": "The volume that VASP's r²SCAN+rVV10 gave after the learned potential's quench.", "known_error": "It was 4% from the measured density (root mean square) in 45 oxide glasses and dense films.", "g_per_cm3": 2.9}, "thermal_conductivity": {"method": "Calculated by the harmonic theory of Allen and Feldman, in r²SCAN+rVV10 without spin, by our plane-wave PAW DFT code. That relaxed each cell's atoms again at its volume, to 0.003 eV/Å, and found its force constants by perturbation theory, at 500 eV and Γ. They were interpolated to 4×4×4 wavevectors, with the long-ranged forces of the Born charges. A mode's diffusivity sums its couplings to the others by the heat flux, and we gave that sum's delta function a Gaussian's standard deviation of 1.5 to 1.6 meV, which is four spacings of the lower half of the modes. The modes have Bose–Einstein statistics, and the structure is frozen at every temperature. Anharmonicity, the long free paths of sound waves, any electrons' heat and a film's interfaces are left out.", "known_error": "It usually reads low, and it failed its check on films. For about 55 bulk oxide glasses at room temperature, it gave a median 0.8 of the measured value, and 0.65 to 1.1 for eight in ten. About a quarter of those were measured as diffusivities, which we multiplied by our own heat capacities. For 19 oxide and nitride films the median was 0.8 too, but that range was 0.5 to 1.6, and it predicted the changes between one laboratory's films no better than assuming none. In–Zn and In–Ga–Zn oxides read 0.45 to 0.75, and no oxide of Hf or Zr could be checked. Other temperatures are nearly unchecked, and the cold values can be much lower still, as Si₃N₄'s was at 100 K.", "numerical_tests": "In tests on three to fourteen oxide cells each, other k-points, a higher cutoff or HSE06 moved the value at 300 K by under 2%. Twice the atoms moved Al₂O₃'s by 2%, and SiO₂'s by −1 ± 8%. VASP's force constants, with our own sum, agreed within 3% in two cells.", "cautions": ["Some of these results are doubtful; see the notes after them."], "at_300_k_w_per_m_k": 1.46, "its_standard_error_over_the_cells": 0.02, "by_cell_at_300_k_w_per_m_k": {"1": 1.51, "2": 1.42, "3": 1.41, "4": 1.49, "5": 1.44, "6": 1.51}, "thermal_diffusivity_at_300_k_mm2_per_s": 0.59, "by_temperature_w_per_m_k": {"100 K": 0.565, "150 K": 0.894, "200 K": 1.15, "250 K": 1.33, "300 K": 1.46, "400 K": 1.64, "500 K": 1.74, "600 K": 1.8}, "notes_on_the_results": {"cautions": ["In cells 1, 2 and 3, halving or doubling the Gaussian changes the value at 100 K by 10 to 12%."]}}, "minimum_thermal_conductivity": {"method": "Cahill and Pohl's formula, for comparison, with the speeds of sound from Voigt's averages of VASP's r²SCAN+rVV10 elastic constants. For those a learned potential proposed how the ions follow a strain.", "known_error": "For about 75 oxides and nitrides, the value at 300 K was a median 1.0 times the measured one, and 0.7 to 1.6 for eight in ten. Such cells' Young's moduli average about a fifth under the measured ones, so the speeds are probably a tenth low.", "longitudinal_and_transverse_speeds_km_per_s": [7.86, 4.38], "at_300_k_w_per_m_k": 1.4, "at_high_temperature_w_per_m_k": 1.9}, "thermodynamics": {"method": "Our harmonic sums over the same r²SCAN+rVV10 modes of our DFT code, at constant volume.", "known_error": "They weren't checked against measurements. They leave out anharmonicity, expansion, the glass transition and the configurational entropy.", "heat_capacity_j_per_g_k": {"100 K": 0.249, "150 K": 0.439, "200 K": 0.608, "250 K": 0.746, "300 K": 0.855, "400 K": 1.0, "500 K": 1.1, "600 K": 1.15}, "vibrational_entropy_at_300_k_j_per_k_and_mole_of_atoms": 13.5, "zero_point_energy_mev_per_atom": 89.2}, "vibrations": {"method": "Our sums over the same harmonic r²SCAN+rVV10 modes and Allen–Feldman diffusivities of our DFT code, with the cells pooled. A participation ratio is 1 where all atoms share a mode's energy equally.", "known_error": "They weren't checked against measurements. In four cells of various glasses, VASP's wavenumbers agreed within about 5 cm⁻¹ (root mean square). So small a cell describes the lowest band poorly, and overstates a localised mode's participation ratio.", "columns": ["per cent of the modes", "their mean diffusivity in mm²/s", "per cent of the conductivity at 300 K", "their mean participation ratio at Γ", "per cent of the infrared intensity at Γ, by the Born charges of every cell"], "by_wavenumber_per_cm": {"0 to 100": [2.3, 1.423, 8.5, 0.31, 0.5], "100 to 200": [11.0, 0.758, 20.8, 0.47, 2.3], "200 to 300": [15.0, 0.688, 23.7, 0.49, 5.1], "300 to 400": [14.9, 0.63, 19.4, 0.5, 9.2], "400 to 500": [12.6, 0.513, 11.6, 0.45, 11.8], "500 to 600": [11.2, 0.415, 7.0, 0.4, 14.1], "600 to 700": [11.4, 0.317, 4.5, 0.36, 20.9], "700 to 800": [9.2, 0.267, 2.4, 0.29, 18.1], "800 to 900": [7.4, 0.244, 1.4, 0.2, 11.5], "900 to 1000": [4.3, 0.247, 0.6, 0.11, 5.5], "1000 to 1100": [0.5, 0.167, 0.0, 0.03, 0.9], "1100 to 1200": [0.1, 0.047, 0.0, 0.02, 0.1]}}, "dielectric_response": {"method": "Perturbation theory in r²SCAN+rVV10 by our DFT code, on a shifted 2×2×2 mesh, with the ions' part from the harmonic modes at Γ. One soft mode can dominate that part in a cell, so these are medians over every cell.", "known_error": "These weren't themselves checked against measurements. In 356 oxide cells both constants were a median 2% above those of a method in VASP, whose static constant erred by about 25% against measured oxides. That one was 1.6 to 1.8 times too high for five of nine films with much La or Zr, and only 0.4 to 0.6 of the four highest measured constants, those of Nb₂O₅, SrTa₂O₆, LaLuO₃ and a bismuth borate.", "electronic_dielectric_constant": 2.72, "static_dielectric_constant": 8.43, "mean_born_charges_e": {"Al": 2.67, "Li": 1.05, "O": -1.81}}, "run_times": ["r²SCAN+rVV10 relaxation, perturbation theory with a field and Allen–Feldman sums in our DFT code, 6 runs (97 to 101 atoms): 252 to 403 s each on 16 vCPUs (AMD EPYC)."]}